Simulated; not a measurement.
{"formula": "HfZrAg6", "space_group": "Pmm2", "property": "relaxed structure and formation energy", "method": {"name": "r²SCAN", "program": "dft", "known_error": "On alloys and other crystals with few anions or none in our tests, it missed measured formation enthalpies by 0.05 eV per atom and volumes by 1.5% on average. Its competing phases and elements may have used any of our builds. Put on one zero, their energies agreed within 0.13 meV per atom in nine of ten, but about one magnetic run in fifty ended in another state."}, "notes": ["A learned potential took the relaxation's first steps, and DFT finished it. No distortion of lower symmetry was looked for, except any that an order of spins or orbitals brings, so the crystal may be unstable against one.", "The values with spin–orbit coupling rest on a further run, with no atom moved. All the others leave it out.", "The hull is built from a list of measured and predicted phases of these elements, in the same method. Most of those were relaxed by a learned potential and then loosely by DFT, which in a few left the potential's cell as it was.", "In our tests the cohesive energies of 22 transition metals missed by 0.4 eV per atom on average, and a compound carries its elements' errors in proportion.", "The states at the Fermi level are averaged over about 0.1 eV.", "A label such as Ag1 counts that element's sites, in the structure's order.", "The formation energy is relative to hcp Hf, ω-Zr (lower in r²SCAN than its usual form) and fcc Ag.", "Our list of phases has no other structure of this formula, so none was compared."], "structure": {"cell": {"a": 4.831, "b": 6.045, "c": 4.957}, "sites": [["Hf", "1a", 0, 0, 0], ["Zr", "1d", 0.5, 0.5, 0.3141], ["Ag", "1b", 0, 0.5, 0.984], ["Ag", "1c", 0.5, 0, 0.3259], ["Ag", "2g", 0, 0.2508, 0.4932], ["Ag", "2h", 0.5, 0.2445, 0.821]], "relaxed_in": "r²SCAN", "before_relaxation": {"source": "a calculated one from the Open Quantum Materials Database", "space_group": "Pmm2", "cell": {"a": 4.85, "b": 6.081, "c": 4.972}, "sites": [["Hf", "1a", 0, 0, 0], ["Zr", "1d", 0.5, 0.5, 0.3158], ["Ag", "1b", 0, 0.5, 0.9847], ["Ag", "1c", 0.5, 0, 0.326], ["Ag", "2g", 0, 0.2501, 0.4927], ["Ag", "2h", 0.5, 0.245, 0.8228]]}}, "values": {"formation_energy_eV_per_atom": 0.002, "energy_above_hull_meV_per_atom": 60, "cohesive_energy_eV_per_atom": 3.66, "band_gap_eV": 0.0, "states_at_fermi_level_per_eV_per_atom": 0.59, "unenhanced_sommerfeld_coefficient_mJ_per_K2_per_mol_of_atoms": 1.4, "density_g_per_cm3": 10.52, "volume_Å3_per_atom": 18.09, "magnetic_order": "none", "formation_energy_with_spin_orbit_eV_per_atom": -0.001, "band_gap_with_spin_orbit_eV": 0.0, "states_at_fermi_level_with_spin_orbit_per_eV_per_atom": 0.59, "dimensions_of_bonding": 3, "is_polar": true, "nearest_neighbours_Å": {"Ag–Ag": 2.86, "Hf–Ag": 2.88, "Zr–Ag": 2.89}, "neighbours": {"Hf": "12 Ag at 2.88 to 3.02 Å [anticuboctahedron]", "Zr": "12 Ag at 2.89 to 3.02 Å [anticuboctahedron]", "Ag1": "8 Ag (2 at 2.86, 2 at 2.94 and 4 at 2.98 Å), 2 Zr at 2.92 Å and 2 Hf at 3.02 Å [anticuboctahedron]", "Ag2": "8 Ag (2 at 2.86, 2 at 2.91 and 4 at 2.97 Å), 2 Hf at 2.91 Å and 2 Zr at 3.02 Å [anticuboctahedron]", "Ag3": "8 Ag at 2.86 to 3.03 Å, 2 Hf at 2.88 and 2.93 Å and 2 Zr at 2.98 Å [anticuboctahedron]", "Ag4": "8 Ag at 2.86 to 3.09 Å, 2 Zr at 2.89 and 2.95 Å and 2 Hf at 2.97 Å [anticuboctahedron]"}, "lowest_mixture_of_other_formulas": [{"formula": "Ag", "share_of_atoms": 0.5}, {"formula": "HfAg", "space_group": "P4/nmm", "share_of_atoms": 0.25, "formation_energy_eV_per_atom": -0.11, "structure_is_from": "the Materials Project"}, {"formula": "ZrAg", "space_group": "P4/nmm", "share_of_atoms": 0.25, "formation_energy_eV_per_atom": -0.123, "structure_is_from": "the Materials Project"}], "energy_above_that_mixture_meV_per_atom": 60}, "notes_on_the_results": {"notes": ["No lower state came from starting with parallel or opposed spins."]}, "run_times": {"relaxation_and_ground_state": ["The learned potential PET-MAD, first guess at the structure, which DFT may not use (8 atoms): 11 s on 4 vCPUs (Intel Xeon).", "r²SCAN single point, 9 runs: from 13 s (8 atoms, 216 k-points, light settings) to 76 s (16 atoms, 100 k-points, spin-polarised, light settings) on 4 vCPUs (Intel Xeon), summing to 4.9 min.", "r²SCAN single point, 3 runs (16 atoms, spin-polarised, light settings): from 11 s to 36 s (both of those: 108 k-points) on 16 vCPUs, summing to 62 s.", "r²SCAN relaxation (8 atoms, 256 k-points, 5 steps): 22 s on 16 vCPUs (Intel Xeon).", "r²SCAN single point with band energies (8 atoms, 300 k-points, bands at 270 k-points): 29 s on 16 vCPUs (Intel Xeon).", "r²SCAN single point with density of states (8 atoms, 180 k-points, 1,440-point k-mesh for the density of states): 9 s on 16 vCPUs (AMD EPYC).", "r²SCAN+SOC single point with density of states (8 atoms, 180 k-points, 1,440-point k-mesh for the density of states): 36 s on 16 vCPUs (AMD EPYC).", "Together these used 62 vCPU-minutes."]}}